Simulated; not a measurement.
{"formula": "CaLa2PdO6", "space_group": "P2_1/c", "property": "effective masses", "method": {"name": "r²SCAN without spin–orbit coupling or phonons, as the bare bands' conductivity masses, averaged over each edge's carriers at 300 K", "program": "The DFT code and BoltzTraP2 26.3.1"}, "notes": ["A carrier's mass is the harmonic mean over directions.", "The distance to the next band is the least at one k-point, among the states within 0.1 eV of the edge.", "Coordinates of k are in the reciprocal axes of the conventional cell.", "The remaining notes are on the crystal's structure and ground state.", "In our tests on compounds of Rh, Ir, Pd, Pt or Au with oxygen or a halogen, the gap in r²SCAN was typically 30 to 50% narrower than HSE06's, which may itself be too wide."], "caution": "Some of these results are doubtful; see the notes after them.", "structure": {"cell": {"a": 5.682, "b": 5.908, "c": 9.891, "beta": 124.59}, "sites": [["Ca", "2a", 0, 0, 0], ["La", "4e", 0.2649, 0.0557, 0.749], ["Pd", "2d", 0.5, 0, 0.5], ["O", "4e", 0.1607, 0.0402, 0.267], ["O", "4e", 0.266, 0.6869, 0.0522], ["O", "4e", 0.3789, 0.2171, 0.06]], "relaxed_in": "r²SCAN", "starting_structure": "a calculated one from the Alexandria database"}, "values": {"electron_mass_mₑ": 2.5, "electron_masses_by_direction_mₑ": {"along b": 1.9, "at 15° from a": 2.8, "at 15° from the normal to the ab plane": 3.0}, "electron_density_of_states_mass_mₑ": 5.0, "effective_density_of_conduction_states_at_300_K_per_cm3": 2.8e+20, "conduction_bottom_at": "zone-boundary point k = (0.5, 0.5, −0.5)", "distance_to_the_next_conduction_band_eV": 0.0, "hole_mass_mₑ": 3.5, "hole_masses_by_direction_mₑ": {"along b": 2.7, "at 21° from c": 3.6, "at 21° from the normal to the bc plane": 4.9}, "hole_density_of_states_mass_mₑ": 8.8, "effective_density_of_valence_states_at_300_K_per_cm3": 6.5e+20, "valence_top_at": "near k = (0.39, 0.38, −0.28)", "distance_to_the_next_valence_band_eV": 0.0}, "ground_state": {"method": "r²SCAN", "program": "dft", "energy_above_hull_meV_per_atom": 0, "magnetic_order": "none"}, "notes_on_the_results": {"notes": ["Two bands meet at the conduction bottom.", "The valence band comes within 0.02 eV of its top at the zone-boundary point k = (0.5, 0.5, −0.5) too."], "on_the_method": {"known_error": "We have no test on bands as narrow as its holes', whose masses depend strongly on the functional, and whose real carriers often hop as small polarons."}}, "run_times": {"this_property": ["r²SCAN single point with band energies, 6 runs (20 atoms, 36 k-points): from 11 s (bands at 36 k-points) to 39 s (bands at 320 k-points) on 16 vCPUs (Intel Xeon), summing to 2.6 min.", "r²SCAN single point with band energies (20 atoms, 36 k-points, bands at 1 k-point): 15 s on 4 vCPUs (Intel Xeon).", "BoltzTraP2, band interpolation and Boltzmann transport (20 atoms, 10 bands, 600 irreducible k-points): 27 s on 4 vCPUs (Intel Xeon).", "Together these used 45 vCPU-minutes."]}}